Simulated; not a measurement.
{"formula": "V4Rh4Ir5", "space_group": "I4/m", "property": "Mössbauer parameters", "of": {"nucleus": "193Ir"}, "method": {"name": "r²SCAN", "program": "dft", "known_error": "These runs use's own PAW data, which differ from the ground state's."}, "notes": ["Spin–orbit coupling is left out, which can move the gradients at and beside Ir. In our tests it moved some heavy elements' by next to nothing, and Bi's in Bi₂Se₃ by over half.", "Where the asymmetry is near 1, the signs and Vzz's axis say little."], "structure": {"cell": {"a": 9.666, "c": 3.82}, "sites": [["V", "8h", 0.1372, 0.2348, 0], ["Rh", "8h", 0.0887, 0.6186, 0], ["Ir", "2a", 0, 0, 0], ["Ir", "8h", 0.3076, 0.4499, 0]], "relaxed_in": "r²SCAN", "starting_structure": "a calculated one from the Alexandria database"}, "values": {"sites": {"Ir1": {"isomer_shift_mm_per_s": 0.84, "quadrupole_splitting_mm_per_s": -0.98, "Vzz_1e21_V_per_m2": -6.33, "asymmetry": 0, "Vzz_axis": "along c"}, "Ir2": {"isomer_shift_mm_per_s": 1.08, "quadrupole_splitting_mm_per_s": -0.72, "Vzz_1e21_V_per_m2": -4.19, "asymmetry": 0.86, "Vzz_axis": "at right angles to c"}}, "mean_isomer_shift_mm_per_s": 1.04}, "ground_state": {"method": "r²SCAN", "program": "dft", "energy_above_hull_meV_per_atom": 64, "magnetic_order": "none"}, "notes_on_the_results": {"notes": ["The parameters are for atoms at rest. Velocities are for the γ ray of 73 keV. The splitting has the sign of eQVzz, for the ground level's tabulated quadrupole moment Q of +751 mb (Stone, IAEA, INDC(NDS)-0833, 2021). A site's number counts its element's sites in the structure's order.", "By Löwdin's projections in the DFT code, Ir1's d orbitals hold 7.92 electrons, and dxy + dx²−y² − (dxz + dyz)/2 − dz² is 0.00, with z along the axis of Vzz; Ir2's d orbitals hold 7.90 electrons, and dxy + dx²−y² − (dxz + dyz)/2 − dz² is +0.03, with z along the axis of Vzz. These counts move charge from anions to cations, so they compare only between sites with like neighbours, and to about 0.03 electron. A positive imbalance makes Vzz more positive, but uneven p orbitals, which aren't counted, often outweigh it.", "The isomer shift is against Ir metal, from the density at the nucleus by a straight line that is fitted to the measured shifts of 7 sites. So few sites make the known error itself unsure, and five of them are complex ions, which we calculated in salts of our own choice."]}, "run_times": {"this_property": ["r²SCAN single point with electric field gradients (13 atoms, 1,029 k-points): 41 s on 4 vCPUs (Intel Xeon).", "r²SCAN single point with electric field gradients on a coarser k-mesh as a check (13 atoms, 648 k-points): 24 s on 4 vCPUs (AMD EPYC).", "r²SCAN single point (13 atoms, 648 k-points): 24 s on 16 vCPUs (Intel Xeon).", "Together these used 11 vCPU-minutes."]}}